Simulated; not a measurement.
{"formula": "YSiO2N", "space_group": "C2/c", "property": "point defect", "of": {"defect": "N vacancy", "site": ["N", "8f", 0.0966, 0.3355, 0.123]}, "method": {"name": "HSE06 supercell at one k-point, with the atoms held where r²SCAN left them after a search in PBEsol, and corrected for its size", "program": "VASP 6.6.1, with our DFT code for the band gap and the permittivities, and pydefect 0.10.1 for the correction", "known_error": "Seven anion vacancies' levels were 0.5 eV from measured ones on average."}, "notes": ["The remaining notes are on the crystal's structure and ground state.", "The gap in r²SCAN is typically 20 to 30% too narrow, by our tests."], "caution": "Some of these results are doubtful; see the notes after them.", "structure": {"cell": {"a": 7.03, "b": 12.197, "c": 18.19, "beta": 90.86}, "sites": [["Y", "4a", 0, 0, 0], ["Y", "4e", 0, 0.0084, 0.25], ["Y", "4e", 0, 0.3186, 0.25], ["Y", "4e", 0, 0.6551, 0.25], ["Y", "8f", 0.0196, 0.3344, 0.5006], ["Si", "8f", 0.0798, 0.1722, 0.6288], ["Si", "8f", 0.205, 0.2106, 0.1211], ["Si", "8f", 0.2161, 0.4562, 0.125], ["O", "8f", 0.1383, 0.1535, 0.1982], ["O", "8f", 0.1435, 0.1555, 0.042], ["O", "8f", 0.1641, 0.4841, 0.7028], ["O", "8f", 0.1663, 0.483, 0.5465], ["O", "8f", 0.1942, 0.1769, 0.708], ["O", "8f", 0.1966, 0.175, 0.5516], ["N", "8f", 0.0421, 0.0524, 0.8732], ["N", "8f", 0.0538, 0.2888, 0.8746], ["N", "8f", 0.0966, 0.3355, 0.123]], "relaxed_in": "r²SCAN", "starting_structure": "a measured one from the Crystallography Open Database"}, "values": {"host_band_gap_eV": 5.77, "stable_charges": null, "transition_levels": [{"charges": "+3/+1", "above_valence_band_eV": 1.39, "below_conduction_band_eV": 4.38}, {"charges": "+1/-1", "above_valence_band_eV": 4.74, "below_conduction_band_eV": 1.03}, {"charges": "-1/-3", "above_valence_band_eV": null, "below_conduction_band_eV": null}]}, "ground_state": {"method": "r²SCAN", "program": "our DFT code", "energy_above_hull_meV_per_atom": 0, "magnetic_order": "none"}, "notes_on_the_results": {"notes": ["By its imaginary polar vibration the perfect crystal would distort at 0 K, and these numbers are for the undistorted form.", "Charges from +3 to −3 were calculated, in a supercell of 180 atoms whose images lie 12.2 Å apart. There, at one mean-value k-point, away from Γ, VASP relaxed 21 defect structures with PBEsol, and then, with r²SCAN, the best at each charge that the defect held. A relaxation stops, often at its first step in the second functional, once it is predicted to gain under 4 meV more in the first or 8 meV in the second, and that gain is counted. One that runs out of steps may have up to 50 meV left. The size correction (after Kumagai and Oba) uses a static permittivity taken as 11 to 32 by axis. In our DFT code's perturbation theory with r²SCAN a polar vibration is imaginary, at 31i cm⁻¹, so the crystal has no static permittivity of its own, and that vibration is taken as real and very soft. Of three sites it is on the one that is lowest at a charge of +3, by 0.10 and 0.10 eV in PBEsol. Its other charges were started only there, and on another site its levels may differ.", "VASP then ran HSE06 on seven of the defect's structures and on the perfect cell, with the atoms held. Those are the states that were stable in r²SCAN or might become so, and the hybrid hasn't tested any other charge. The valence-band top is the perfect cell's highest level, moved by r²SCAN's step from its k-point to the true top, and the gap of 5.8 eV is HSE06's by our DFT code.", "The study in r²SCAN has these doubts. At a charge of −3, but for the move of the conduction-band bottom to HSE06's, electrons are bound hardly more deeply than in the perfect crystal, if at all, and may lie on the host. So that charge isn't counted. With the Fermi level at the valence-band top, O on N's site and a distant vacancy of O together cost 2.3 eV less, so there this vacancy may turn into such a pair. A separate search, for the crystal's doping limits, found this defect lower, with a formation energy at the valence-band top of 22.59 eV at a charge of −4, though perhaps on another site. So a stable charge or a level may be missing or wrong here. Whether a charge more negative than −1 is stable isn't known, since that turns on an energy that this method can't give. The hybrid ran only on its structures, so a level beside a charge of −3 isn't settled here either.", "As the Fermi level rises through the gap, the defect's charge seems to go from +3 to +1, then −1, then −3. (+3/+1) lies 1.39 eV above the valence-band top and 4.38 eV below the conduction-band bottom. It takes more than one electron at once (negative U), and there the charge +2 lies 0.25 eV higher. (+1/−1) lies 4.74 eV above the valence-band top and 1.03 eV below the conduction-band bottom. It takes more than one electron at once (negative U), and there the charge 0 lies 0.34 eV higher. (−1/−3) isn't settled, and came out 5.02 eV above the valence-band top and 0.75 eV below the conduction-band bottom. It takes more than one electron at once (negative U), and there the charge −2 lies 0.34 eV higher.", "Counting from the valence-band top, the study from r²SCAN's energies, in the same gap, has (+3/+1) at 1.41 eV; (+1/−1) at 4.72 eV; (−1/−3) at 4.98 eV. Not all of that study's levels are settled.", "At a charge of +3, its 2 nearest Si (at first 1.70 Å away) move about 0.3 Å outwards. At a charge of +1, its 2 nearest Si (at first 1.70 Å away) move about 0.25 Å inwards. At a charge of −1, its 2 nearest Si (at first 1.70 Å away) move about 0.05 Å outwards. At a charge of −3, its 2 nearest Si (at first 1.70 Å away) move about 0.05 Å outwards.", "HSE06 often makes so wide a gap too narrow, by a few tenths of an eV or, in the widest, by over 2 eV, so levels may lie further from one edge or both than is given, and one just inside the true gap may be missed."]}, "run_times": {"this_property": ["Our DFT code, r²SCAN single point (60 atoms, 12 k-points): 6 s on 16 vCPUs (AMD EPYC).", "Our DFT code, HSE06 single point with band energies (60 atoms, 9 k-points, bands at 4 k-points): 9.0 min on 16 vCPUs (AMD EPYC).", "Our DFT code, r²SCAN single point with band energies (60 atoms, 30 k-points, bands at 4 k-points): 13 s on 16 vCPUs (AMD EPYC).", "Our DFT code, r²SCAN DFPT Γ-point phonons, permittivity and Born charges with their ground state (60 atoms, 12 k-points, further k-points of its own for the field's response): 3.6 min on 16 vCPUs (AMD EPYC).", "pydefect, finite-size charge corrections, 30 runs: 2 to 4 s each on 4 vCPUs, summing to 99 s.", "Its runs, timed or not, include those on the perfect crystal, and the semilocal search for the defect's structures."]}}